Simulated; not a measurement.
{"step": "Ti(NH)I2* → TiI2* + NH*", "face": "TiN(100)", "about": "Part of a network of reactions for the thermal atomic layer deposition of TiN on itself. The slab was cut from the crystal at rev-vdW-DF2's lattice (a = 4.230 Å), and is 6.4 Å thick, with its lowest 50% of atoms held and N and Ti outermost. In rev-vdW-DF2 it had the lowest surface energy of 6 endings with the film's own formula, of 6 low-index faces that aren't polar, each in its smallest cell. In rev-vdW-DF2's tests of this slab with Cl, CO and an adatom, a finer k-mesh than the energies' moved an energy of adsorption by up to 0.03 eV (1.4%), a wider cell (where the site was the same) by 0.010 eV (0.5%), and more held layers by 0.12 eV (6.2%), where the percentages are of those energies' mean size. Its low work function can bring the program's warning of density in the vacuum, but 7.5 Å more vacuum moved the energies of NH₃, NH₂ and Br by under 0.001 eV (0.1% of their binding). Vibrations are taken on a rigid slab, so by the reduced mass the stretch of a bond to one of its N, other than H's, can be a quarter or more too low.", "method": "Plane-wave PAW DFT in our DFT code. rev-vdW-DF2 made the structures and vibrations, from starts that learned potentials proposed, and r²SCAN+rVV10, optB88-vdW and RPBE are single points on those structures. optB88-vdW is close kin to rev-vdW-DF2, so their agreement shows little, and RPBE has no dispersion, so it binds large fragments too weakly. A star marks what is adsorbed. Each fragment is alone in its cell on a clean face, where a film that grows is crowded and rough. Energies are electronic, with no zero-point energy unless they say so. The slab is Ti48N48, with its lowest 48 atoms held, in a cell of 1.07 nm² by 22.5 Å, with a dipole correction. Its k-mesh is 2×2 shifted for structures and 3×3 for energies, which are extrapolated from a Gaussian smearing of 0.2 eV. Each energy had a search for lower electronic states. rev-vdW-DF2's also tested for a magnet, and the other methods have spin only where it found one. Wavenumbers are with the slab held still, so by the reduced mass the stretch of a bond to one of its atoms is too low, by up to about half where that atom is much the lighter. Reactants and products are each at their lowest found, and apart, from runs that aren't among those timed here. Atoms count as bonded within 1.22 times the sum of their covalent radii plus 0.1 Å, and hollows of different stacking aren't told apart.", "search": "The learned potential PET-MAD began 18 scans and 40 guesses with the bonds half made, and refined the lowest, which it also tried at 24 other places. Another learned potential climbed from 32 copies of the lowest tops. DFT tried 1 of the lowest paths, and a lower one may exist. Moves between sites and conformers are taken to be faster than the step. One calculator jumped between all these structures, which is the likely cause of any warning on its trajectory's energy.", "known_errors": ["Against 15 barriers of small molecules on Ru, Rh, Ir and NiAl, derived from measurements (three are those of functionals that match molecular beams, one of them RPBE), the mean absolute error was 0.41 eV (46% of the mean size) in rev-vdW-DF2, 0.50 (55%) in r²SCAN+rVV10, 0.35 (39%) in optB88-vdW and 0.16 (18%) in RPBE. On average rev-vdW-DF2 put the 7 from the gas 0.56 eV (77%) too low, the 5 splittings on the surface 0.29 eV (31%) too low and the 3 recombinations 0.28 eV (22%) too high. In rev-vdW-DF2, 29 differences between them of over 0.2 eV (0.87 on average) were 58% off, and 86% had the right sign. So rev-vdW-DF2 missed our pass mark (0.2 eV and 25%, with differences under 50% off and 85% right in sign). RPBE met it. Trends between faces are barely tested. No measured case had a halogen, a precursor or a large ligand, or was on Mo or a silicide.", "In all 26 whole reactions that were checked against tabulated enthalpies (of metal halides, carbonyls and RuO₄), all four methods put the way from the gaseous precursor to the film too far uphill, by a mean 1.6 to 1.9 eV a molecule (47% to 57% of the mean size). Their spread doesn't show this error, and how it's shared among the steps is unknown.", "A random 162 steps were searched again on PET-MAD alone, about three times as hard and from another seed. In rev-vdW-DF2 its top was over 0.1 eV lower (about 14% of a typical barrier) in 24, and that much higher in 11. Only 10 of the lower ones were converged saddles that lead to the products, and those were at most 0.5 eV lower.", "As a test of the program alone, VASP made r²SCAN+rVV10 single points on the same structures for 1099 steps of smaller fragments without spin. Its barriers differed from our DFT code's by a mean 0.004 eV (0.6% of their mean size), and by at most 0.03."], "outcome": "The top is a saddle that was converged on DFT's forces, with a negative curvature along its mode. DFT relaxations from its two sides gave the structures before and after it. Those could stop at 0.05 eV/Å, so either may be a shelf and no true minimum.", "top_above_the_reactants_eV": {"rev-vdW-DF2": 2.61, "r²SCAN+rVV10": 2.52, "optB88-vdW": 2.51, "RPBE": 2.41, "range": "0.20 eV, 8% of their mean size (0.10 eV without RPBE)"}, "reaction_energy_eV": {"rev-vdW-DF2": 2.11, "r²SCAN+rVV10": 2.07, "optB88-vdW": 2.01, "RPBE": 1.91, "range": "0.20 eV, 10% of their mean size (0.10 eV without RPBE)", "signs": "agree"}, "rates": {"about": "By transition-state theory, at kT/h over the highest in free energy of the top and the two sides, with no tunnelling, diffusion or count of equivalent paths. Where two fragments meet, a constant is per site, and is to be multiplied by both coverages. The adsorbate's atoms vibrate harmonically on a rigid slab, with imaginary modes and those under 50 cm⁻¹ raised to that, which understates the entropy of what is loosely bound.", "°C": [200, 300, 400], "forward": {"rev-vdW-DF2_zero_point_change_to_the_top_eV": -0.02, "rev-vdW-DF2_prefactor_over_the_top_at_300_°C_per_s": "4.9e+12", "log10_rate_constant_per_s": {"rev-vdW-DF2": [-14.9, -10.1, -6.7], "r²SCAN+rVV10": [-14.0, -9.3, -6.0], "optB88-vdW": [-13.9, -9.2, -5.9], "RPBE": [-12.8, -8.3, -5.2], "range": [2.1, 1.8, 1.5], "range_without_RPBE": [1.0, 0.9, 0.8]}}, "backward": {"rev-vdW-DF2_zero_point_change_to_the_top_eV": -0.01, "rev-vdW-DF2_prefactor_over_the_top_at_300_°C_per_s": "2.0e+12", "log10_rate_constant_per_s": {"rev-vdW-DF2": [7.0, 7.9, 8.6], "r²SCAN+rVV10": [7.6, 8.4, 9.0], "optB88-vdW": [7.0, 7.9, 8.6], "RPBE": [7.0, 8.0, 8.6], "range": [0.6, 0.5, 0.4], "range_without_RPBE": [0.6, 0.5, 0.4]}}}, "in_rev-vdW-DF2": {"apart": {"Ti(NH)I2*": "Ti to 1 N and 4 Ti; I to 1 Ti (×2); N to 1 Ti", "TiI2*": "Ti to 1 N and 4 Ti; I to 1 Ti (×2)", "NH*": "N to 1 Ti"}, "along_the_path": {"before": {"eV_against_the_top_on_the_structures_mesh": -2.46, "parting_Ti1–N4_Å": 1.81, "bonded": "Ti to 1 N and 4 Ti; I to 1 Ti (×2); N to 1 Ti"}, "top": {"eV_against_the_top_on_the_structures_mesh": 0.0, "parting_Ti1–N4_Å": 3.63, "bonded": "Ti to 2 N and 2 Ti; I to 1 Ti (×2); N to 1 Ti"}, "after": {"eV_against_the_top_on_the_structures_mesh": -0.39, "parting_Ti1–N4_Å": 4.79, "bonded": "Ti to 1 N and 4 Ti; I to 1 Ti (×2); N to 1 Ti"}}, "at_the_top": {"bonds_to_the_slab_Å": {"Ti1–N(s)": [1.99, 2.5], "Ti1–Ti(s)": [2.53, 2.63], "I2–Ti(s)": [3.04], "I3–Ti(s)": [3.12], "N4–Ti(s)": [1.72]}, "own_bonds_Å": {"Ti1–I2": 2.74, "Ti1–I3": 2.71, "N4–H5": 1.02}, "bader_charge_e": -0.71, "bader_charges_e": {"Ti1": 1.28, "I2": -0.59, "I3": -0.58, "N4": -1.19, "H5": 0.36}, "work_function_eV": {"clean": 3.17, "with_it": 4.29}, "d_band_centre_of_the_bonded_atoms_when_clean_eV": 0.79, "moment_of_the_cell_μB": 0.85, "largest_move_of_a_slab_atom_Å": 0.65, "wavenumbers_cm-1": "1 26 32 57 65 91 138 158 166 241 293 481 507 767 3462", "structure_Å": "Ti1 0.00 0.00 1.76; I2 -0.13 -2.46 2.96; I3 -1.50 1.90 2.96; N4 2.97 2.05 2.22; H5 2.98 2.09 3.24; Ti(s) -1.25 1.38 -0.10; Ti(s) 1.54 -0.46 -0.20; N(s) 0.89 1.60 0.07; N(s) -0.67 -0.75 0.05; Ti(s) -0.29 -2.92 -0.04; Ti(s) 3.00 2.08 0.50"}}, "doubts": ["Some of these results are doubtful; see the notes after them."], "notes_on_the_results": {"doubts": ["On a rigid slab the saddle has no imaginary mode, so its lowest one is left out of the rates."]}, "run_times": ["a search for a fragment's poses with the learned potential PET-MAD (101 atoms): 468 s on 16 vCPUs (AMD EPYC).", "a search for a step's saddles with the learned potential PET-MAD (101 atoms): 682 s on 16 vCPUs (AMD EPYC).", "rev-vdW-DF2 search for a saddle and its ends in our DFT code, with the learned potential PET-MAD choosing the steps (101 atoms): 871 s on 16 vCPUs (AMD EPYC).", "rev-vdW-DF2 relaxation of a slab in our DFT code (96 atoms): 72 s on 16 vCPUs (Intel Xeon).", "rev-vdW-DF2 single point on a slab in our DFT code, with a search for lower electronic states, 2 runs (96 atoms): 50 to 317 s each on 16 vCPUs (AMD EPYC, Intel Xeon).", "r²SCAN+rVV10 single point on a slab in our DFT code, with a search for lower electronic states (96 atoms): 131 s on 16 vCPUs (AMD EPYC).", "optB88-vdW single point on a slab in our DFT code, with a search for lower electronic states (96 atoms): 105 s on 16 vCPUs (Intel Xeon).", "RPBE single point on a slab in our DFT code, with a search for lower electronic states (96 atoms): 47 s on 16 vCPUs (Intel Xeon).", "searches for saddles and their ends with a learned potential, and not DFT (101 atoms): 12 s on one shared H100.", "rev-vdW-DF2 single point on a slab in our DFT code, with a search for lower electronic states (101 atoms): 224 s on 32 vCPUs (Intel Xeon).", "r²SCAN+rVV10 single point on a slab in our DFT code, with a search for lower electronic states (101 atoms): 443 s on 32 vCPUs (Intel Xeon).", "optB88-vdW single point on a slab in our DFT code, with a search for lower electronic states (101 atoms): 356 s on 32 vCPUs (Intel Xeon).", "RPBE single point on a slab in our DFT code, with a search for lower electronic states (101 atoms): 239 s on 32 vCPUs (Intel Xeon).", "rev-vdW-DF2 force constants of an adsorbate by finite differences in our DFT code (101 atoms): 1,300 s on 16 vCPUs (Intel Xeon)."]}